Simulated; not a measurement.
{"formula": "BaAgScF6", "space_group": "P-31c", "property": "band gap under pressure", "method": {"name": "r²SCAN, from cells of slightly less and more volume with the shape and atoms relaxed, at 0 K", "program": "dft", "known_error": "In our tests of r²SCAN on nine mostly stiff crystals without moments, the gap's dE/d ln V was on average 1.0 eV from the measured one and its dE/dP 7 meV per GPa, though a soft crystal's error per GPa can be many times that."}, "notes": ["The remaining notes are on the crystal's structure and ground state.", "r²SCAN puts Cu's and Ag's filled d levels too high, so such a compound's gap is typically 1 to 2 eV too narrow, and can close."], "caution": "Some of these results are doubtful; see the notes after them.", "values": {"gap_slope_with_pressure_meV_per_GPa": -8.6, "gap_slope_with_log_volume_eV": 0.4, "least_direct_gap_slope_with_log_volume_eV": 0.4, "hydrostatic_bulk_modulus_GPa": 47.1}, "structure": {"cell": {"a": 5.916, "c": 10.698}, "sites": [["Ag", "2c", "1/3", "2/3", 0.25], ["Ba", "2b", 0, 0, 0], ["Sc", "2d", "2/3", "1/3", 0.25], ["F", "12i", 0.0542, 0.3837, 0.6423]], "relaxed_in": "r²SCAN", "starting_structure": "a calculated one from the Alexandria database"}, "ground_state": {"method": "r²SCAN", "program": "dft", "energy_above_hull_meV_per_atom": 68, "band_gap_eV": 3.7, "magnetic_order": "none"}, "notes_on_the_results": {"notes": ["With 2% less and more volume (steps of 0.02 in ln V), and the shape and atoms relaxed, the pressure changes by +0.96 and −0.93 GPa, which is a bulk modulus of 47.1 GPa. Each 1% of volume changes a by 0.10% and c by 0.80%.", "The r²SCAN gap changes by −9 meV when squeezed and by +7 meV when stretched, so dE/d ln V is 0.40 eV and dE/dP is −8.6 meV per GPa.", "The gap stays direct, so the least direct gap has nearly the same slope.", "A slope of under 1 eV in the volume is within the method's error, so even its sign is unsure."]}, "run_times": {"this_property": ["r²SCAN relaxation in a fixed cell, 7 runs (18 atoms, 150 k-points): from 9 s (1 step) to 21 s (4 steps) on 16 vCPUs (AMD EPYC), summing to 94 s.", "r²SCAN single point with band energies, 3 runs (18 atoms, 48 k-points, bands at 30 k-points): 21 s each on 4 vCPUs (AMD EPYC), summing to 63 s.", "Together these used 29 vCPU-minutes."]}}